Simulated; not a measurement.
{"formula": "Ni2Zn3Ge", "space_group": "Fd-3m", "property": "relaxed structure and formation energy", "method": {"name": "r²SCAN", "program": "dft", "known_error": "On alloys and other crystals with few anions or none in our tests, it missed measured formation enthalpies by 0.05 eV per atom and volumes by 1.5% on average. Its competing phases and elements may have used one too. Put on one zero, their energies agreed within 0.13 meV per atom in nine of ten, but about one magnetic run in fifty ended in another state."}, "notes": ["A learned potential took the relaxation's first steps, and DFT finished it. No distortion of lower symmetry was looked for, except any that an order of spins or orbitals brings, so the crystal may be unstable against one.", "The hull is built from a list of measured and predicted phases of these elements, in the same method. Most of those were relaxed by a learned potential and then loosely by DFT, which in a few left the potential's cell as it was.", "In our tests the cohesive energies of 22 transition metals missed by 0.4 eV per atom on average, and a compound carries its elements' errors in proportion.", "The states at the Fermi level are averaged over about 0.1 eV.", "The formation energy is relative to ferromagnetic fcc Ni, hcp Zn and diamond Ge.", "Our list of phases has no other structure of this formula, so none was compared."], "values": {"formation_energy_eV_per_atom": -0.212, "energy_above_hull_meV_per_atom": 13, "cohesive_energy_eV_per_atom": 3.14, "band_gap_eV": 0.0, "states_at_fermi_level_per_eV_per_atom": 0.32, "unenhanced_sommerfeld_coefficient_mJ_per_K2_per_mol_of_atoms": 0.75, "density_g_per_cm3": 8.25, "volume_Å3_per_atom": 12.96, "magnetic_order": "none", "dimensions_of_bonding": 3, "is_polar": false, "nearest_neighbours_Å": {"Ni–Ge": 2.36, "Ni–Zn": 2.47}, "neighbours": {"Ni": "3 Ge at 2.36 Å, 6 Zn (3 at 2.47 and 3 at 2.79 Å) and 3 Ni at 2.69 Å [icosahedron]", "Zn": "4 Ni (2 at 2.47 and 2 at 2.79 Å, the nearest two 169° apart), 8 Zn (4 at 2.80 and 4 at 2.87 Å) and 2 Ge at 2.80 Å", "Ge": "6 Ni at 2.36 Å and 6 Zn at 2.80 Å [distorted icosahedron]"}, "shortest_distances_of_other_pairs_Å": {"Ge–Ge": 3.8}, "lowest_mixture_of_other_formulas": [{"formula": "Ni16Zn53", "space_group": "Cmce", "share_of_atoms": 0.622, "formation_energy_eV_per_atom": -0.201, "structure_is_from": "the Materials Project"}, {"formula": "NiGe", "space_group": "Pnma", "share_of_atoms": 0.324, "formation_energy_eV_per_atom": -0.263, "structure_is_from": "the Materials Project"}, {"formula": "Ni6Zn5Ge", "space_group": "Immm", "share_of_atoms": 0.054, "formation_energy_eV_per_atom": -0.257, "structure_is_by_analogy": true}], "energy_above_that_mixture_meV_per_atom": 13}, "measured": ["Measured: density 7.96 g/cm³ (Ni2SiZn3 type, X-ray density, X-ray diffraction)."], "structure": {"origin_choice": 2, "cell": {"a": 10.756}, "sites": [["Ni", "32e", 0.2136, 0.2136, 0.2136], ["Zn", "48f", 0.441, 0.125, 0.125], ["Ge", "16c", 0, 0, 0]], "relaxed_in": "r²SCAN", "before_relaxation": {"source": "a calculated one from the Materials Project", "space_group": "Fd-3m", "origin_choice": 2, "cell": {"a": 10.9}, "sites": [["Ni", "32e", 0.2136, 0.2136, 0.2136], ["Zn", "48f", 0.4412, 0.125, 0.125], ["Ge", "16c", 0, 0, 0]]}}, "notes_on_the_results": {"notes": ["The relaxed crystal is itself among the listed phases, one from the Materials Project, and the Materials Project or the COD lists a sample in its space group.", "No lower state came from starting with parallel spins."]}, "run_times": {"relaxation_and_ground_state": ["r²SCAN single point, 5 runs (24 atoms): from 15 s (3×3×3 k-mesh, spin-polarised) to 29 s (5×5×5 k-mesh, spin-polarised, light settings) on 4 vCPUs (AMD EPYC), summing to 1.9 min.", "r²SCAN relaxation (24 atoms, 5×5×5 k-mesh, 5 steps): 10 s on 16 vCPUs (AMD EPYC).", "r²SCAN single point with band energies (24 atoms, 5×5×5 k-mesh, bands at 47 k-points): 15 s on 16 vCPUs (AMD EPYC).", "Together these used 14 vCPU-minutes."]}}